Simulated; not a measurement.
{"formula": "Ce6RuBr10", "space_group": "P-1", "property": "relaxed structure and formation energy", "method": {"name": "r²SCAN+U (U = 1 eV on Ce)", "program": "dft", "known_error": "On oxides and halides of Ce and uranium in our tests, it missed measured formation enthalpies by 0.04 eV per atom on average."}, "notes": ["The hull is built from a list of measured and predicted phases of these elements, in the same method. Most of those were relaxed by a learned potential and then loosely by DFT, which in a few left the potential's cell as it was.", "The energies of the metals with a U, and of O₂, F₂ and Cl₂, each have a shift that is fitted to measured formation enthalpies.", "A label such as Ce1 counts that element's sites, in the structure's order.", "The formation energy is relative to Ce's fitted energy, hcp Ru and solid Br₂.", "Our list of phases has no other structure of this formula, so none was compared.", "The electrons with a U may settle in several states, and this is the lowest that a search found in this cell. The moment on Ce is the spin alone, without the orbital moment, which opposes the spin and is usually larger.", "Its gap is called direct or indirect in the zone of the magnetic cell, which is twice as large as the crystal's primitive cell and folds its bands.", "The calculation leaves out spin–orbit coupling, which is strong on Ru, and can change or remove the moments, and with them the order and any gap.", "r²SCAN+U can choose the wrong magnetic order, or give one to a crystal that really has none."], "caution": "Some of these results are doubtful; see the notes after them.", "structure": {"cell": {"a": 7.762, "b": 9.489, "c": 9.501, "alpha": 109.51, "beta": 106.89, "gamma": 97.38}, "sites": [["Ce", "2i", 0.0257, 0.903, 0.7016], ["Ce", "2i", 0.1264, 0.759, 0.0481], ["Ce", "2i", 0.3827, 0.2011, 0.1534], ["Ru", "1a", 0, 0, 0], ["Br", "2i", 0.0904, 0.8293, 0.3715], ["Br", "2i", 0.1919, 0.6388, 0.7341], ["Br", "2i", 0.2555, 0.4618, 0.0832], ["Br", "2i", 0.3649, 0.283, 0.4713], ["Br", "2i", 0.4501, 0.0782, 0.8254]], "relaxed_in": "r²SCAN+U (U = 1 eV on Ce)", "before_relaxation": {"source": "a guess, made by putting other elements into another crystal's structure, and relaxing or resizing it with learned potentials", "space_group": "P-1", "cell": {"a": 7.737, "b": 9.522, "c": 9.574, "alpha": 109.17, "beta": 106.5, "gamma": 96.91}, "sites": [["Ce", "2i", 0.0332, 0.903, 0.7033], ["Ce", "2i", 0.1245, 0.7597, 0.0503], ["Ce", "2i", 0.384, 0.2005, 0.1538], ["Ru", "1a", 0, 0, 0], ["Br", "2i", 0.0945, 0.8334, 0.375], ["Br", "2i", 0.1959, 0.6376, 0.7413], ["Br", "2i", 0.2514, 0.4652, 0.093], ["Br", "2i", 0.3465, 0.2957, 0.466], ["Br", "2i", 0.4524, 0.0815, 0.8246]]}}, "values": {"formation_energy_eV_per_atom": -1.911, "energy_above_hull_meV_per_atom": 0, "band_gap_eV": 0.39, "gap_is_direct": false, "least_direct_gap_eV": 0.4, "density_g_per_cm3": 4.73, "volume_Å3_per_atom": 35.95, "magnetic_order": "antiferromagnetic", "kind_of_order_is_decided_in_this_method": false, "net_moment_μB_per_formula_unit": 0.0, "dimensions_of_bonding": 3, "is_polar": false, "nearest_neighbours_Å": {"Ce–Ru": 2.72, "Ce–Br": 2.91}, "neighbours": {"Ce1": "1 Ru at 2.75 Å, 5 Br at 2.97 to 3.18 Å and 3 Ce (1 at 3.85, 1 at 3.89 and 1 at 3.94 Å)", "Ce2": "1 Ru at 2.72 Å, 5 Br at 3.02 to 3.20 Å and 4 Ce at 3.85 to 4.06 Å", "Ce3": "5 Br at 2.91 to 3.17 Å and 1 Ru at 2.96 Å", "Ru": "6 Ce (2 at 2.72, 2 at 2.75 and 2 at 2.96 Å) [octahedron]", "Br1, Br2 and Br3": "3 Ce at 2.98 to 3.20 Å", "Br4": "2 Ce at 2.91 and 2.97 Å (84° apart)", "Br5": "4 Ce (1 at 3.13, 1 at 3.14 and 2 at 3.17 Å)"}, "lowest_mixture_of_other_formulas": [{"formula": "Ce2Br5", "space_group": "P2_1/m", "share_of_atoms": 0.412, "formation_energy_eV_per_atom": -2.192, "structure_is_from": "the Materials Project"}, {"formula": "Ce3RuBr3", "space_group": "I4_132", "share_of_atoms": 0.412, "formation_energy_eV_per_atom": -1.526, "structure_is_by_analogy": true}, {"formula": "CeBr2", "space_group": "P6_3/mmc", "share_of_atoms": 0.176, "formation_energy_eV_per_atom": -2.057, "structure_is_by_analogy": true}], "energy_above_that_mixture_meV_per_atom": -17}, "notes_on_the_results": {"notes": ["One compound that might be among its lowest competing phases, Ce₃RuBr₃ (structure by analogy, space group P2_1/m, with 14 atoms in its primitive cell), went uncalculated, so the energy above the hull may be too low.", "DFT reaches this structure both by itself and after a learned potential has taken the relaxation's first steps. No distortion of lower symmetry was looked for, except any that an order of spins or orbitals brings, so the crystal may be unstable against one.", "Through its 5 Br, Ce1 shares edges with 2 Ce, and corners with 6 Ce (Ce–Br–Ce 79 to 178°). Through its 5 Br, Ce2 shares edges with 2 Ce, and corners with 7 Ce (Ce–Br–Ce 79 to 178°). Through its 5 Br, Ce3 shares edges with 3 Ce, and corners with 5 Ce (Ce–Br–Ce 81 to 174°). That count leaves out Ru.", "The magnetic order is undecided, since the lowest states are too close to rank with confidence.", "The gap depends on the order: in r²SCAN+U and on the same k-points, another state, with a net moment of 8.0 μB per formula unit, has a gap that is 0.08 eV narrower.", "Occupations of the f shells' natural orbitals, out of 1 for each spin, with U = 1 eV on Ce: Ce1, majority 0.99, 0.04 × 2, 0.03, 0.01 × 3 and minority 0.02 × 2, 0.01 × 3, 0.00 × 2; Ce2, majority 0.99, 0.04 × 2, 0.03, 0.01 × 3 and minority 0.02 × 2, 0.01 × 3, 0.00 × 2; Ce3, majority 1.00, 0.06, 0.04, 0.02, 0.01 × 2, 0.00 and minority 0.02, 0.01 × 4, 0.00 × 2.", "The crystal has moments on Ru, which has no U, and in our tests on such compounds the gap in r²SCAN+U was typically a third of HSE06's."]}, "run_times": {"relaxation_and_ground_state": ["The learned potential PET-MAD, first guess at the structure, which DFT may not use (17 atoms): 15 s on 4 vCPUs (AMD EPYC).", "r²SCAN+U single point, with its SCF unconverged, 2 runs (17 atoms): 1.7 min (36 k-points, light settings) and 3.1 min (3×3×3 k-mesh, spin-polarised) on 16 vCPUs (Intel Xeon).", "r²SCAN+U single point, 57 runs: from 25 s (34 atoms, 6 k-points, spin-polarised, light settings) to 20 min (17 atoms, 3×3×3 k-mesh, spin-polarised) on 16 vCPUs, summing to 3.5 h.", "r²SCAN+U search for the lowest filling of the orbitals, 2 runs (17 atoms, 8 k-points, spin-polarised, light settings): 6.5 to 8.0 min each on 4 vCPUs (AMD EPYC).", "r²SCAN+U search for the lowest filling of the orbitals (34 atoms, 4 k-points, spin-polarised, light settings): 6.8 min on 16 vCPUs (Intel Xeon).", "r²SCAN+U relaxation, 4 runs (spin-polarised): from 6.2 min (17 atoms, 18 k-points, 6 steps) to 35 min (34 atoms, 48 k-points, 3 steps) on 16 vCPUs, summing to 84 min.", "r²SCAN+U relaxation, 3 runs (spin-polarised): from 14 min (17 atoms, 36 k-points, 6 steps) to 97 min (34 atoms, 48 k-points, 3 steps) on 32 vCPUs (Intel Xeon), summing to 2.4 h.", "r²SCAN+U relaxation, with its SCF unconverged, 4 runs (spin-polarised): from 3.9 min (17 atoms, 36 k-points, 3 steps) to 19 min (34 atoms, 48 k-points) on 16 vCPUs, summing to 34 min.", "r²SCAN+U single point with band energies, 2 runs (34 atoms, 48 k-points, spin-polarised): 15 min (bands at 52 k-points) and 24 min (bands at 92 k-points) on 16 vCPUs (Intel Xeon).", "Together these used 178 vCPU-hours."]}}